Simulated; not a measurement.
{"material": "RuAl(110) on MgSiN₂(100) (β-NaFeO₂ structure)", "family": "metal films on covalent crystals", "design": {"metal": "RuAl(110)", "substrate": "MgSiN2(100)"}, "interface": "RuAl(110) on MgSiN₂(100) (β-NaFeO₂ structure)", "metal_structure": "caesium chloride", "model": "A clean film on a clean face, at 0 K. It is strained to a common cell with at least six of its atoms to a layer, and never to a smaller one or a multiple of that, even where the two lattices match, so it usually meets the face at many different sites. The work of adhesion is the work to part them, or twice the metal's surface energy if that is less. The contact angle follows from it by the Young–Dupré equation.", "method": "r²SCAN+rVV10 with PAW at 450 eV, in the DFT code. The learned potential PET-MAD searched for the face's reconstruction and the film's placing, and DFT relaxed the lowest that it found, with the ceramic's lower half held and the film's outer layers rigid. There is no dipole correction. Each material's crystal and surface energy, and an insulator's band edges, were calculated once beforehand, and aren't among this design's timed runs.", "check_against_measurements": {"summary": "This method failed its check. The work of adhesion was compared with published wetting, mostly read at second hand. Nearly all is of liquid drops, whose works were divided by 0.78, the median ratio of the liquids' measured tensions to the calculated surface energies. On 27 pairs, changes were 0.65 J/m² off, where 0.45 was allowed and predicting none gives 0.61, and the values were 0.7 J/m² too high on average, perhaps because the measured faces were oxidised. Changes of metal on one crystal were 0.44 off, against 0.70, and changes of crystal 0.92, against 0.36. The angle was not scored, and the height and the barrier are unchecked. Only six of the listed crystals were compared, and no film of Sb, Bi or a compound.", "properties": {}}, "warnings": ["The film is perfectly ordered, and none of its elements is let gather at a face. Its contact angle is only formal."], "work_of_adhesion_J_per_m2": 2.19, "work_to_part_J_per_m2": 2.19, "work_to_part_before_sides_relax_J_per_m2": 3.23, "work_to_part_by_PET_MAD_J_per_m2": 1.95, "given_back_as_sides_relax_J_per_m2": {"film": 0.19, "ceramic": 0.85}, "contact_angle_degrees": 101, "metal_surface_energy_J_per_m2": 2.7, "ceramic_surface_energy_mean_of_both_faces_J_per_m2": 2.28, "first_layer_above_highest_ceramic_atom_angstrom": 1.9, "first_layer_to_nearest_ceramic_atom": {"Al–N": {"least_angstrom": 2.05, "mean_angstrom": 2.7, "film_atoms": 8, "film_atoms_near_the_least": 4, "near_means_within_angstrom": 0.35}, "Al–Mg": {"least_angstrom": 2.71, "mean_angstrom": 3.13, "film_atoms": 8, "film_atoms_near_the_least": 4, "near_means_within_angstrom": 0.35}, "Al–Si": {"least_angstrom": 2.61, "mean_angstrom": 3.08, "film_atoms": 8, "film_atoms_near_the_least": 4, "near_means_within_angstrom": 0.35}, "Ru–N": {"least_angstrom": 2.06, "mean_angstrom": 2.62, "film_atoms": 8, "film_atoms_near_the_least": 3, "near_means_within_angstrom": 0.35}, "Ru–Mg": {"least_angstrom": 2.54, "mean_angstrom": 3.02, "film_atoms": 8, "film_atoms_near_the_least": 4, "near_means_within_angstrom": 0.35}, "Ru–Si": {"least_angstrom": 2.37, "mean_angstrom": 2.92, "film_atoms": 8, "film_atoms_near_the_least": 4, "near_means_within_angstrom": 0.35}}, "in_the_top_angstrom_of_a_cell_of_the_bare_face": "3 N, 2 Mg and 2 Si", "area_angstrom2": 96.2, "film_principal_strains": [0.0241, -0.0627], "angle_as_laid_between_film_shortest_in_plane_bond_and_face_shortest_repeat_degrees": 17.9, "k_mesh": [3, 2, 1], "electron_barrier_with_HSE06_edges_eV": 3.12, "ceramic_HSE06_gap_on_its_mesh_eV": 5.58, "barrier_range_over_the_middle_atoms_eV": 0.75, "barrier_definition": "The bulk's HSE06 conduction edge, lined up on the electrostatic potential at the slab's middle atoms, less the slab's r²SCAN+rVV10 Fermi level. The range is the span of those atoms' line-ups. That span is between single sites of a thin, relaxed slab, and isn't the mean's error. In 173 test designs the innermost atoms alone moved the mean by at most about 0.25 eV.", "bulk_HSE06_and_r2SCAN_edges_seconds_on_16_CPUs": 57, "crystals": ["MgSiN₂ is indexed in Pna21, with a = 5.263 Å, b = 6.444 Å, c = 4.979 Å, as DFT relaxed it. It started from the Materials Project's entry mp-3677, which PET-MAD relaxed first.", "RuAl is indexed in Pm-3m, with a = 2.977 Å, as DFT relaxed it. It started from the Crystallography Open Database's entry 1527371, which PET-MAD relaxed first."], "structure_relaxed_by_PET_MAD": {"cell_angstrom": [[-6.444, 4.979, 0.0], [-6.444, -9.957, 0.0], [0.0, 0.0, 28.336]], "elements": ["N", "N", "N", "Mg", "Mg", "Mg", "Si", "Si", "Si", "N", "N", "N", "N", "N", "N", "Si", "Si", "Si", "Mg", "Mg", "Mg", "N", "N", "N", "N", "N", "N", "Mg", "Mg", "Mg", "Si", "Si", "Si", "N", "N", "N", "N", "N", "N", "Si", "Si", "Si", "Mg", "Mg", "Mg", "N", "N", "N", "N", "N", "N", "Mg", "Mg", "Mg", "Si", "Si", "Si", "N", "N", "N", "N", "N", "N", "Si", "Si", "Si", "Mg", "Mg", "Mg", "N", "N", "N", "N", "N", "N", "Mg", "Mg", "Mg", "Si", "Si", "Si", "N", "N", "N", "N", "N", "N", "Si", "Si", "Si", "Mg", "Mg", "Mg", "N", "N", "N", "Al", "Al", "Al", "Al", "Al", "Al", "Al", "Al", "Ru", "Ru", "Ru", "Ru", "Ru", "Ru", "Ru", "Ru", "Al", "Al", "Al", "Al", "Al", "Al", "Al", "Al", "Ru", "Ru", "Ru", "Ru", "Ru", "Ru", "Ru", "Ru", "Al", "Al", "Al", "Al", "Al", "Al", "Al", "Al", "Ru", "Ru", "Ru", "Ru", "Ru", "Ru", "Ru", "Ru", "Al", "Al", "Al", "Al", "Al", "Al", "Al", "Al", "Ru", "Ru", "Ru", "Ru", "Ru", "Ru", "Ru", "Ru"], "positions_angstrom": [[-5.499, -5.445, 5.5], [-11.943, -5.445, 5.5], [-5.499, -0.466, 5.5], [-5.625, -7.455, 5.537], [-5.625, 2.503, 5.537], [-5.625, -2.476, 5.537], [-8.925, -2.378, 6.056], [-8.925, -7.356, 6.056], [-2.481, -2.378, 6.056], [-9.052, -0.76, 5.852], [-9.052, -5.739, 5.852], [-2.608, -0.76, 5.852], [-10.311, -3.265, 6.28], [-3.867, 1.714, 6.28], [-3.867, -3.265, 6.28], [-10.567, -5.024, 6.349], [-4.124, -0.045, 6.349], [-4.124, -5.024, 6.349], [-7.215, -0.059, 6.391], [-7.215, -5.037, 6.391], [-0.771, -0.059, 6.391], [-7.428, -2.954, 6.592], [-7.428, -7.933, 6.592], [-7.428, 2.024, 6.592], [-4.21, -5.403, 8.116], [-10.654, -5.403, 8.116], [-4.21, -0.424, 8.116], [-10.506, -2.541, 8.281], [-4.063, 2.438, 8.281], [-4.063, -2.541, 8.281], [-7.239, -2.474, 8.318], [-7.239, -7.452, 8.318], [-7.239, 2.505, 8.318], [-7.064, -0.756, 8.411], [-7.064, -5.734, 8.411], [-0.62, -0.756, 8.411], [-5.841, -8.23, 8.925], [-5.841, 1.727, 8.925], [-5.841, -3.252, 8.925], [-12.079, -4.978, 9.025], [-5.635, 0.001, 9.025], [-5.635, -4.978, 9.025], [-8.874, -0.06, 9.099], [-8.874, -5.038, 9.099], [-2.43, -0.06, 9.099], [-8.664, -2.935, 9.228], [-8.664, -7.914, 9.228], [-2.22, -2.935, 9.228], [-5.45, -5.418, 10.711], [-11.885, -5.444, 10.698], [-5.46, -0.422, 10.732], [-5.659, -7.516, 10.861], [-5.664, 2.406, 10.898], [-5.645, -2.528, 10.85], [-8.857, -2.48, 10.937], [-8.845, -7.474, 10.946], [-2.434, -2.498, 10.944], [-9.052, -0.752, 11.048], [-9.026, -5.742, 11.032], [-2.618, -0.767, 11.067], [-10.289, -3.249, 11.549], [-3.824, 1.732, 11.597], [-3.861, -3.24, 11.594], [-10.473, -4.985, 11.611], [-4.049, 0.01, 11.664], [-4.048, -4.976, 11.646], [-7.242, -0.106, 11.767], [-7.225, -5.012, 11.699], [-0.767, -0.075, 11.691], [-7.401, -2.879, 11.874], [-7.428, -7.952, 11.901], [-7.492, 2.006, 11.916], [-4.252, -5.443, 13.316], [-10.688, -5.468, 13.266], [-4.3, -0.448, 13.355], [-10.508, -2.55, 13.559], [-4.041, 2.423, 13.599], [-4.087, -2.506, 13.576], [-7.306, -2.548, 13.613], [-7.265, -7.504, 13.607], [-7.312, 2.519, 13.596], [-7.137, -0.803, 13.84], [-7.057, -5.785, 13.601], [-0.581, -0.764, 13.617], [-5.871, -8.31, 14.376], [-5.886, 1.736, 14.142], [-5.875, -3.306, 14.34], [-12.011, -5.068, 14.304], [-5.684, 0.045, 14.317], [-5.649, -5.053, 14.304], [-8.96, 0.057, 14.268], [-8.909, -5.072, 14.197], [-2.401, -0.047, 14.211], [-8.735, -3.083, 14.331], [-8.664, -7.949, 14.571], [-2.271, -2.817, 14.638], [-7.979, 1.563, 16.46], [-11.266, 4.104, 16.631], [-9.656, -0.912, 16.688], [-12.858, 1.606, 16.38], [-11.271, -3.38, 16.495], [-14.5, -0.861, 16.666], [-12.931, -5.892, 16.611], [-16.051, -3.351, 16.426], [-8.898, 3.954, 16.549], [-5.567, 1.579, 16.306], [-10.426, 1.611, 16.339], [-7.216, -0.863, 16.252], [-12.065, -0.882, 16.504], [-8.859, -3.32, 16.365], [-13.66, -3.342, 16.291], [-10.556, -5.829, 16.359], [-9.669, 2.8, 18.626], [-6.411, 0.335, 18.54], [-11.25, 0.367, 18.588], [-8.038, -2.131, 18.552], [-12.895, -2.183, 18.612], [-9.655, -4.642, 18.584], [-14.477, -4.62, 18.559], [-11.263, -7.127, 18.562], [-7.223, 2.798, 18.618], [-10.441, 5.342, 18.612], [-8.819, 0.353, 18.603], [-12.09, 2.817, 18.575], [-10.46, -2.172, 18.642], [-13.677, 0.375, 18.61], [-12.07, -4.628, 18.592], [-15.308, -2.154, 18.582], [-8.038, 1.582, 20.731], [-11.26, 4.071, 20.731], [-9.649, -0.908, 20.731], [-12.871, 1.582, 20.731], [-11.26, -3.397, 20.731], [-14.482, -0.908, 20.731], [-12.871, -5.887, 20.731], [-16.093, -3.397, 20.731], [-8.844, 4.071, 20.731], [-5.622, 1.582, 20.731], [-10.455, 1.582, 20.731], [-7.233, -0.908, 20.731], [-12.066, -0.908, 20.731], [-8.844, -3.397, 20.731], [-13.677, -3.397, 20.731], [-10.455, -5.886, 20.731], [-9.649, 2.826, 22.836], [-6.427, 0.337, 22.836], [-11.26, 0.337, 22.836], [-8.038, -2.153, 22.836], [-12.871, -2.153, 22.836], [-9.649, -4.642, 22.836], [-14.482, -4.642, 22.836], [-11.26, -7.131, 22.836], [-7.233, 2.826, 22.836], [-10.455, 5.316, 22.836], [-8.844, 0.337, 22.836], [-12.066, 2.826, 22.836], [-10.455, -2.152, 22.836], [-13.677, 0.337, 22.836], [-12.066, -4.642, 22.836], [-15.288, -2.152, 22.836]]}, "structure_relaxed_by_DFT": {"cell_angstrom": [[-6.444, 4.979, 0.0], [-6.444, -9.957, 0.0], [0.0, 0.0, 28.336]], "elements": ["N", "N", "N", "Mg", "Mg", "Mg", "Si", "Si", "Si", "N", "N", "N", "N", "N", "N", "Si", "Si", "Si", "Mg", "Mg", "Mg", "N", "N", "N", "N", "N", "N", "Mg", "Mg", "Mg", "Si", "Si", "Si", "N", "N", "N", "N", "N", "N", "Si", "Si", "Si", "Mg", "Mg", "Mg", "N", "N", "N", "N", "N", "N", "Mg", "Mg", "Mg", "Si", "Si", "Si", "N", "N", "N", "N", "N", "N", "Si", "Si", "Si", "Mg", "Mg", "Mg", "N", "N", "N", "N", "N", "N", "Mg", "Mg", "Mg", "Si", "Si", "Si", "N", "N", "N", "N", "N", "N", "Si", "Si", "Si", "Mg", "Mg", "Mg", "N", "N", "N", "Al", "Al", "Al", "Al", "Al", "Al", "Al", "Al", "Ru", "Ru", "Ru", "Ru", "Ru", "Ru", "Ru", "Ru", "Al", "Al", "Al", "Al", "Al", "Al", "Al", "Al", "Ru", "Ru", "Ru", "Ru", "Ru", "Ru", "Ru", "Ru", "Al", "Al", "Al", "Al", "Al", "Al", "Al", "Al", "Ru", "Ru", "Ru", "Ru", "Ru", "Ru", "Ru", "Ru", "Al", "Al", "Al", "Al", "Al", "Al", "Al", "Al", "Ru", "Ru", "Ru", "Ru", "Ru", "Ru", "Ru", "Ru"], "positions_angstrom": [[-5.499, -5.445, 5.5], [-11.943, -5.445, 5.5], [-5.499, -0.466, 5.5], [-5.625, -7.455, 5.537], [-5.625, 2.503, 5.537], [-5.625, -2.476, 5.537], [-8.925, -2.378, 6.056], [-8.925, -7.356, 6.056], [-2.481, -2.378, 6.056], [-9.052, -0.76, 5.852], [-9.052, -5.739, 5.852], [-2.608, -0.76, 5.852], [-10.311, -3.265, 6.28], [-3.867, 1.714, 6.28], [-3.867, -3.265, 6.28], [-10.567, -5.024, 6.349], [-4.124, -0.045, 6.349], [-4.124, -5.024, 6.349], [-7.215, -0.059, 6.391], [-7.215, -5.037, 6.391], [-0.771, -0.059, 6.391], [-7.428, -2.954, 6.592], [-7.428, -7.933, 6.592], [-7.428, 2.024, 6.592], [-4.21, -5.403, 8.116], [-10.654, -5.403, 8.116], [-4.21, -0.424, 8.116], [-10.506, -2.541, 8.281], [-4.063, 2.438, 8.281], [-4.063, -2.541, 8.281], [-7.239, -2.474, 8.318], [-7.239, -7.452, 8.318], [-7.239, 2.505, 8.318], [-7.064, -0.756, 8.411], [-7.064, -5.734, 8.411], [-0.62, -0.756, 8.411], [-5.841, -8.23, 8.925], [-5.841, 1.727, 8.925], [-5.841, -3.252, 8.925], [-12.079, -4.978, 9.025], [-5.635, 0.001, 9.025], [-5.635, -4.978, 9.025], [-8.874, -0.06, 9.099], [-8.874, -5.038, 9.099], [-2.43, -0.06, 9.099], [-8.664, -2.935, 9.228], [-8.664, -7.914, 9.228], [-2.22, -2.935, 9.228], [-5.448, -5.432, 10.707], [-11.889, -5.449, 10.698], [-5.455, -0.429, 10.731], [-5.657, -7.523, 10.858], [-5.656, 2.406, 10.892], [-5.638, -2.528, 10.845], [-8.855, -2.485, 10.929], [-8.842, -7.481, 10.939], [-2.43, -2.501, 10.936], [-9.051, -0.756, 11.048], [-9.027, -5.748, 11.026], [-2.614, -0.771, 11.063], [-10.286, -3.259, 11.54], [-3.82, 1.725, 11.59], [-3.855, -3.252, 11.583], [-10.472, -4.996, 11.606], [-4.042, 0.0, 11.669], [-4.049, -4.989, 11.647], [-7.239, -0.096, 11.763], [-7.222, -5.012, 11.693], [-0.768, -0.087, 11.719], [-7.398, -2.897, 11.843], [-7.428, -7.966, 11.886], [-7.478, 2.011, 11.889], [-4.255, -5.468, 13.316], [-10.687, -5.488, 13.252], [-4.278, -0.47, 13.358], [-10.509, -2.576, 13.542], [-4.031, 2.413, 13.581], [-4.066, -2.536, 13.559], [-7.286, -2.554, 13.572], [-7.26, -7.508, 13.586], [-7.309, 2.499, 13.582], [-7.112, -0.822, 13.79], [-7.055, -5.791, 13.571], [-0.58, -0.78, 13.648], [-5.87, -8.317, 14.35], [-5.873, 1.713, 14.099], [-5.872, -3.32, 14.282], [-11.99, -5.078, 14.319], [-5.679, 0.028, 14.306], [-5.653, -5.072, 14.32], [-8.947, 0.004, 14.261], [-8.912, -5.088, 14.195], [-2.402, -0.06, 14.269], [-8.719, -3.081, 14.299], [-8.652, -7.953, 14.554], [-2.258, -2.899, 14.582], [-7.969, 1.61, 16.443], [-11.303, 4.118, 16.652], [-9.679, -0.889, 16.709], [-12.844, 1.634, 16.342], [-11.279, -3.389, 16.512], [-14.534, -0.827, 16.696], [-12.968, -5.842, 16.618], [-16.036, -3.305, 16.452], [-8.935, 4.028, 16.65], [-5.543, 1.6, 16.298], [-10.393, 1.628, 16.394], [-7.249, -0.859, 16.327], [-12.087, -0.843, 16.568], [-8.87, -3.305, 16.341], [-13.662, -3.267, 16.308], [-10.588, -5.826, 16.421], [-9.684, 2.796, 18.678], [-6.412, 0.365, 18.557], [-11.247, 0.395, 18.626], [-8.052, -2.115, 18.552], [-12.914, -2.18, 18.662], [-9.658, -4.626, 18.609], [-14.472, -4.573, 18.599], [-11.273, -7.136, 18.6], [-7.241, 2.827, 18.628], [-10.442, 5.347, 18.628], [-8.819, 0.368, 18.615], [-12.104, 2.833, 18.589], [-10.472, -2.156, 18.649], [-13.68, 0.406, 18.622], [-12.071, -4.615, 18.605], [-15.318, -2.136, 18.597], [-8.052, 1.601, 20.735], [-11.274, 4.09, 20.735], [-9.663, -0.889, 20.735], [-12.885, 1.601, 20.735], [-11.274, -3.378, 20.735], [-14.496, -0.889, 20.735], [-12.885, -5.867, 20.735], [-16.107, -3.378, 20.735], [-8.858, 4.09, 20.735], [-5.636, 1.601, 20.735], [-10.469, 1.601, 20.735], [-7.247, -0.888, 20.735], [-12.08, -0.888, 20.735], [-8.858, -3.378, 20.735], [-13.691, -3.378, 20.735], [-10.469, -5.867, 20.735], [-9.663, 2.845, 22.84], [-6.442, 0.356, 22.84], [-11.274, 0.356, 22.84], [-8.052, -2.133, 22.84], [-12.885, -2.133, 22.84], [-9.663, -4.623, 22.84], [-14.496, -4.623, 22.84], [-11.274, -7.112, 22.84], [-7.247, 2.846, 22.84], [-10.469, 5.335, 22.84], [-8.858, 0.356, 22.84], [-12.08, 2.846, 22.84], [-10.469, -2.133, 22.84], [-13.691, 0.356, 22.84], [-12.08, -4.622, 22.84], [-15.302, -2.133, 22.84]]}, "run_times": ["search of a film's placings with PET-MAD (160 atoms): 113 s on 16 vCPUs (AMD EPYC).", "r²SCAN+rVV10 relaxation of a slab, 5 runs (64 to 160 atoms): 97 to 596 s each on 16 vCPUs (Intel Xeon).", "r²SCAN+rVV10 levels of a slab (160 atoms): 102 s on 16 vCPUs (Intel Xeon)."]}